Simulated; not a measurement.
{"formula": "CdInPSe", "space_group": "R3m", "property": "doping limits", "method": {"name": "r²SCAN+rVV10 supercells of the charged native defects, at one k-point, corrected for their size, and set against HSE06's band edges", "program": "VASP 6.6.1, with our DFT code for the band edges and the permittivity, and pydefect 0.10.1 for the correction", "known_error": "Where two crystals' limits differed by 0.75 eV or more, the one with the lower value had reached the higher measured carrier density in 26 of 26 p-type pairs, mostly against three oxides, and 36 of 47 n-type ones, and in wide gaps the limits can be too hopeful by 0.7 eV or more."}, "notes": ["The limits are from vacancies of Cd, In, P and Se; interstitial Cd, In, P and Se; the antisites Se on P, Se on Cd, Se on In, P on Cd, P on In, Cd on Se, Cd on P, In on Se, In on Cd, P on Se, Cd on In and In on P. Net charges are in brackets, with any spin. With its electrons paired, each is taken at its usual charges, or, if it has none, at growing charges of both signs, up to one that is too great for it, and beyond 4 only as far as its ions' full charges lead. Unpaired electrons are tried where one of those states has a level for them. A listed state needn't be the defect's stable one anywhere in the gap, and at a high charge may include carriers that the host traps beside it. The supercell has 48 atoms, and its images lie 11.2 Å apart. There, at one mean-value k-point, away from Γ, VASP relaxed 114 defect structures with PBEsol, and then, with r²SCAN+rVV10, each defect's best at each charge that it held. A relaxation stops, often at its first step in the second functional, once it is predicted to gain under 4 meV more in the first or 8 meV in the second, and that gain is counted. One that runs out of steps may have up to 50 meV left. The size correction (after Kumagai and Oba) uses a static permittivity of 11.3 to 11.4 by axis.", "A limit is the Fermi level at which the first of these native defects costs nothing, and says nothing of whether a dopant dissolves or is shallow."], "caution": "The crystal's structure or ground state is in some doubt; see the notes after the results.", "structure": {"cell": {"a": 4.211, "c": 20.953}, "sites": [["Cd", "3a", 0, 0, 0], ["In", "3a", 0, 0, 0.4903], ["P", "3a", 0, 0, 0.1207], ["Se", "3a", 0, 0, 0.6165]], "relaxed_in": "r²SCAN+rVV10", "starting_structure": "a calculated one, made by putting other elements into a structure from the Materials Project or the Crystallography Open Database and relaxing it with the learned potential PET-OMat"}, "values": {"host_band_gap_eV": 1.36, "p_type_limit_above_valence_band_eV": 0.51, "n_type_limit_below_conduction_band_eV": -0.47, "growth_for_these_limits": "the best for each doping"}, "ground_state": {"method": "r²SCAN+rVV10", "program": "our DFT code", "energy_above_hull_meV_per_atom": 18, "magnetic_order": "none"}, "notes_on_the_results": {"notes": ["Aligned by the mean electrostatic potential, HSE06's valence-band top lies 0.24 eV below r²SCAN+rVV10's, and its conduction-band bottom 0.17 eV above r²SCAN+rVV10's, whose gap is 0.96 eV with the supercell's settings. The chemical potentials are bounded by the crystal's competing phases, calculated in our DFT code with r²SCAN+rVV10 at 0 K. Any lower form of its own formula is ignored. These energies put the crystal 18 meV per atom above its competing phases of other formulas, which is within the functional's error, so it is taken as level with them, which narrows the chemical potentials' range or fixes them.", "p-type limit: 0.51 eV, counted from the valence-band top into the gap. With the Fermi level there, In on Cd (+) costs nothing. This is with chemical potentials, counted from the elements at 0 K, of −0.04 eV for Cd, −0.46 eV for In, −0.24 eV for P and −1.41 eV for Se, in equilibrium with solid CdSe from the Materials Project, solid InP from the Materials Project, solid CdP₂ from the Materials Project and solid Cd₃P₂ from the Materials Project.", "In that growth, with the Fermi level at the valence-band top, the formation energies, in the order in which the donors would pin it, are −0.51 eV for In on Cd (+), −0.40 eV for Se on P (+), −0.14 eV for interstitial Cd (2+), 0.19 eV for the Se vacancy (2+), 0.21 eV for Cd on Se (2+), 0.47 eV for In on Se (3+), 0.60 eV for Cd on Se (3+, spin 1/2), 0.63 eV for interstitial In (3+), 1.06 eV for Cd on Se (4+), 1.08 eV for the P vacancy (3+), 1.10 eV for Cd on P (3+), 0.79 eV for P on In (2+), 2.64 eV for Cd on P (5+), 1.20 eV for In on Se (2+, spin 1/2), 1.88 eV for P on Cd (3+), 1.29 eV for interstitial In (2+, spin 1/2), 1.32 eV for Cd on P (2+, spin 1/2), 2.05 eV for interstitial P (3+), 2.01 eV for interstitial P (2+, spin 1/2), 2.12 eV for P on Cd (2+, spin 1/2), 1.17 eV for Cd on Se (+, spin 1/2), 1.55 eV for P on In (+, spin 1/2), 1.71 eV for the P vacancy (+), 1.79 eV for In on Se (+), 1.80 eV for Cd on P (+), 1.96 eV for interstitial In (+), 1.96 eV for interstitial P (+), 3.92 eV for Se on Cd (2+), 2.44 eV for P on Cd (+), 3.37 eV for Se on In (+) and 3.85 eV for Se on Cd (+, spin 1/2). Where a defect costs more at a greater charge, by these energies it never takes that charge with the Fermi level in the gap. In on Cd (+) has 1 P at 2.53 Å and 3 Se at 2.61 Å, where Cd had 1 P at 2.53 Å and 3 Se at 2.65 Å.", "n-type limit: −0.47 eV, counted from the conduction-band bottom into the gap, and so inside the band. Only with the Fermi level there would Cd on In (−) cost nothing. This is with chemical potentials, counted from the elements at 0 K, of −0.53 eV for Cd, −0.38 eV for In, −0.32 eV for P and −0.93 eV for Se, in equilibrium with solid CdSe from the Materials Project, solid InP from the Materials Project, solid InSe from the Materials Project and solid CdIn₂Se₄ from the Materials Project.", "In that growth, with the Fermi level at the conduction-band bottom, the formation energies, in the order in which the acceptors would pin it, are 0.47 eV for Cd on In (−), 0.50 eV for P on Se (−), 1.09 eV for the Cd vacancy (2−), 2.93 eV for the In vacancy (3−), 3.21 eV for the P vacancy (3−), 2.66 eV for the P vacancy (2−, spin 1/2), 2.67 eV for the Se vacancy (2−), 2.79 eV for In on P (2−), 4.53 eV for Cd on P (3−), 3.02 eV for the In vacancy (2−, spin 1/2), 5.53 eV for In on Se (3−), 7.72 eV for Cd on Se (4−), 4.03 eV for Cd on P (2−, spin 1/2), 4.10 eV for In on Se (2−, spin 1/2), 6.17 eV for interstitial P (3−), 6.25 eV for Cd on Se (3−, spin 1/2), 2.10 eV for the P vacancy (−), 4.29 eV for Cd on Se (2−), 2.25 eV for the Se vacancy (−, spin 1/2), 4.50 eV for interstitial Se (2−), 2.48 eV for In on P (−, spin 1/2), 5.18 eV for interstitial P (2−, spin 1/2), 3.13 eV for In on Se (−), 3.24 eV for interstitial P (−), 3.24 eV for Cd on P (−), 3.68 eV for Cd on Se (−, spin 1/2) and 3.92 eV for interstitial Se (−, spin 1/2). Where a defect costs more at a greater charge, by these energies it never takes that charge with the Fermi level in the gap. Cd on In (−) has 3 P at 2.54 Å and 1 Se at 2.69 Å, where In had 3 P at 2.55 Å and 1 Se at 2.64 Å.", "Se on Cd (4+), Se on Cd (3+), Se on In (3+), Se on In (2+), Cd on P (4+), In on Se (5+) and In on Se (4+) are left out, since each doesn't hold that charge here, and takes electrons from the valence band or from distant atoms. In on Cd (−) is left out, since it doesn't hold that charge here, and gives electrons to the conduction band or to distant atoms. Whether a defect holds a charge was tested only in PBEsol or r²SCAN, so a state that is left out might be held with the Fermi level between r²SCAN's band edge and HSE06's. The n-type limit lies beyond r²SCAN's own band edge, so such a state could pin the Fermi level sooner. A hole or an electron in a wide orbital that is made of a band's own states is taken to move with that band's edge from r²SCAN to HSE06. The formation energies above include that change, which is 0.33 eV for Cd on Se (4−), 0.33 eV for Cd on Se (3−, spin 1/2) and 0.33 eV for In on Se (3−).", "The remaining notes are on the crystal's structure and ground state.", "At its size, the gap in r²SCAN+rVV10 is typically 20 to 40% too narrow, by our tests, and can be under half the real one."]}, "run_times": {"this_property": ["Our DFT code, r²SCAN single point, 2 runs (4 atoms): 6 s (108 k-points) and 8 s (392 k-points) on 4 vCPUs (AMD EPYC).", "Our DFT code, r²SCAN single point with band energies, 5 runs (4 atoms): from 7 s (242 k-points, bands at 12 k-points) to 17 s (242 k-points, bands at 150 k-points) on 4 vCPUs (AMD EPYC), summing to 50 s.", "Our DFT code, HSE06 single point with band energies (4 atoms, 196 k-points, bands at 1 k-point): 36 s on 16 vCPUs (AMD EPYC).", "Our DFT code, r²SCAN DFPT Γ-point phonons, permittivity and Born charges with their ground state (4 atoms, 242 k-points, 1,323-point k-mesh for the density and further k-points of its own for the field's response): 41 s on 16 vCPUs (AMD EPYC).", "pydefect, finite-size charge corrections, 172 runs: 2 to 4 s each on 4 vCPUs, summing to 7.3 min.", "Its runs, timed or not, include those on the perfect crystal, and any on an element, but not those behind its hull of competing phases."]}}